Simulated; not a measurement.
{"formula": "Li2Ni5O10", "space_group": "C2/m", "property": "effective masses", "method": {"name": "r²SCAN+U without spin–orbit coupling or phonons, as the bare bands' conductivity masses, averaged over each edge's carriers at 300 K", "program": "The DFT code and BoltzTraP2 26.3.1"}, "notes": ["A carrier's mass is the harmonic mean over directions.", "The distance to the next band is the least at one k-point, among the states within 0.1 eV of the edge.", "A density-of-states mass is that of one band with both spins which would hold as many carriers.", "The moments are held in their order, which a real crystal may have lost at 300 K. Another order, even of nearly the same energy, can halve or double a heavy mass.", "Values are capped at 50 mₑ. A heavier mass is only rough, and the interpolation's noise can make it far too light.", "These masses can depend strongly on the U, and with the same U two codes differed by a quarter in one of our tests. Real carriers in such a crystal may hop as small polarons, which are left out.", "Coordinates of k are in the reciprocal axes of the conventional cell.", "The remaining notes are on the crystal's structure and ground state.", "In our tests on oxides, the gap in r²SCAN with a U missed measured ones by 0.5 eV on average, and was about as often too wide as too narrow.", "r²SCAN+U can choose the wrong magnetic order, or give one to a crystal that really has none."], "caution": "Some of these results are doubtful; see the notes after them.", "structure": {"cell": {"a": 4.94, "b": 13.832, "c": 5.14, "beta": 108.39}, "sites": [["Li", "4g", 0, 0.1136, 0], ["Ni", "2c", 0, 0, 0.5], ["Ni", "4h", 0, 0.1999, 0.5], ["Ni", "4h", 0, 0.4004, 0.5], ["O", "4i", 0.2588, 0, 0.3057], ["O", "8j", 0.2035, 0.1011, 0.7111], ["O", "8j", 0.2371, 0.3012, 0.6943]], "relaxed_in": "r²SCAN+U (U = 2.4 eV on Ni)", "starting_structure": "a calculated one from the Alexandria database"}, "values": {"electron_mass_mₑ": 2.4, "electron_masses_by_direction_mₑ": {"at 5° from [101]": 1.7, "along b": 2.4, "at 2° from [10−1]": 4.4}, "electron_density_of_states_mass_mₑ": 3.7, "effective_density_of_conduction_states_at_300_K_per_cm3": 1.8e+20, "conduction_bottom_at": "near k = (0.28, 0.5, 0.23)", "distance_to_the_next_conduction_band_of_its_spin_eV": 0.12, "distance_to_the_conduction_bottom_of_the_other_spin_eV": 0.26, "hole_mass_mₑ": 3.2, "hole_masses_by_direction_mₑ": {"at 15° from a": 1.3, "at 15° from the normal to the ab plane": 6.3, "along b": "over 50"}, "hole_density_of_states_mass_mₑ": 3.8, "effective_density_of_valence_states_at_300_K_per_cm3": 1.8e+20, "valence_top_at": "zone-boundary point k = (0, 1, 0)", "distance_to_the_next_valence_band_of_its_spin_eV": 0.31, "distance_to_the_valence_top_of_the_other_spin_eV": 0.93}, "ground_state": {"method": "r²SCAN+U", "program": "dft", "energy_above_hull_meV_per_atom": 53, "magnetic_order": "ferromagnetic", "kind_of_order_is_decided_in_this_method": false}, "notes_on_the_results": {"notes": ["Holes, whose edge lies at the zone-boundary point k = (0, 1, 0): 1.28 mₑ at 15° from a, 6.34 at 15° from the normal to the ab plane and 260 along b, with a harmonic mean of 3.19. Their density-of-states mass, that of one band with both spins which would hold as many carriers as all their valleys do, is 3.78 mₑ. At the edge's own wavevector, the next band of its spin lies 0.54 eV lower. Among the states within 0.1 eV of the edge, that vertical distance falls to about 0.31 eV. The other spin's edge lies about 0.93 eV lower.", "The gap of these bands, 0.75 eV, is well under HSE06's, 2.25, but HSE06 can overstate the gaps of such compounds, so either may be the nearer.", "The remaining notes are on the crystal's structure and ground state.", "Learned potentials relaxed some other structures of this formula and put them higher, and DFT didn't calculate them, so one may still be lower.", "The magnetic order is undecided, since the lowest states are too close to rank with confidence."], "on_the_method": {"known_error": "We have no test on magnets or on bands as narrow as its holes', whose masses depend strongly on the functional and the U, and whose real carriers often hop as small polarons."}}, "run_times": {"this_property": ["r²SCAN+U single point with band energies, 6 runs (17 atoms, 240 k-points, spin-polarised): from 17 s (bands at 1 k-point) to 1.8 min (bands at 320 k-points) on 16 vCPUs, summing to 4.6 min.", "BoltzTraP2, band interpolation and Boltzmann transport (17 atoms, 6 bands, 622 irreducible k-points): 11 s on 4 vCPUs (AMD EPYC).", "Together these used 75 vCPU-minutes."]}}